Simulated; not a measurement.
{"formula": "Sr3Fe2O5", "space_group": "Cmmm", "property": "Bader charges", "method": {"name": "r²SCAN+U (U = 2.5 eV on Fe), with Bader's analysis of the density", "program": "our DFT code", "known_error": "In our tests on over 100 crystals, our DFT code's and VASP's mean charges of an element differed by 0.01 e in the median, and by about 0.3 e at most, in perchlorates, where our DFT code's match a calculation with all the electrons."}, "notes": ["A Bader charge is not an oxidation state: in a salt it's usually smaller, and in an alloy it also counts how the atoms share the space.", "Our own script averages the atoms' charges, and gives any maximum of the density on a bond between two like atoms of a non-metal or metalloid to those atoms.", "The remaining notes are on the crystal's structure and ground state.", "A real form can lie above another if it is made at high pressure or temperature. DFT can also misrank two forms, as r²SCAN puts rutile above anatase, and hcp Co above bcc.", "In our tests on oxides, the gap in r²SCAN with a U missed measured ones by 0.5 eV on average, and was about as often too wide as too narrow.", "r²SCAN+U can choose the wrong magnetic order, or give one to a crystal that really has none."], "caution": "The crystal's structure or ground state is in some doubt; see the notes after the results.", "structure": {"cell": {"a": 4.047, "b": 20.872, "c": 3.361}, "sites": [["Sr", "2a", 0, 0, 0], ["Sr", "4i", 0, 0.1878, 0], ["Fe", "4j", 0, 0.4035, 0.5], ["O", "2c", 0.5, 0, 0.5], ["O", "4j", 0, 0.0958, 0.5], ["O", "4j", 0, 0.3083, 0.5]], "relaxed_in": "r²SCAN+U (U = 2.5 eV on Fe)", "starting_structure": "a calculated one from the Materials Project"}, "values": {"mean_charges_e": {"Sr": 1.56, "Fe": 1.23, "O": -1.43}, "mean_basin_volumes_Å3": {"Sr": 15.8, "Fe": 12.4, "O": 13.9}}, "ground_state": {"method": "r²SCAN+U", "program": "our DFT code", "energy_above_hull_meV_per_atom": 88, "magnetic_order": "antiferromagnetic"}, "notes_on_the_results": {"notes": ["The remaining notes are on the crystal's structure and ground state.", "Another structure of this formula, one from the Materials Project in space group Immm, lies 73 meV per atom below the crystal.", "The lowest calculated mixture of competing phases rests on the fitted energy of Fe, with which that metal's compounds are usually off by 0.1 eV for each of its atoms, and seldom by over 0.3. Alloys and other metal-rich compounds of Fe are left out in r²SCAN+U, and one of them might lower the mixture."]}, "run_times": {"this_property": ["Our DFT code, r²SCAN+U single point with Bader charges (20 atoms, 147 k-points, spin-polarised): 25 s on 16 vCPUs (AMD EPYC)."]}}